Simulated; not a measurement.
{"formula": "Ba2SrBi2", "space_group": "Cmc2_1", "property": "lattice thermal conductivity", "of": {"temperature_K": 600}, "method": {"name": "the phonons' Boltzmann equation with three-phonon, four-phonon and isotope scattering, and wave-like tunnelling between branches, on forces from r²SCAN+rVV10", "program": "The DFT code, phono3py 4.13 and FourPhonon 1.3, with our own scripts for the force constants", "known_error": "In our test of r²SCAN near 300 K on 7 crystals with such strongly damped phonons, it was typically a factor of 1.4 from the measured value, and mostly too low."}, "notes": ["Ba and Sr are ordered here on sites with like surroundings, over which a real sample may mix them at random. The conductivity is the ordered model's. Scattering by disorder is left out, so the disordered alloy's may be several times lower, above all where it mixes unlike masses.", "The conductivity is a mean over directions, for the perfect lattice as it is at 0 K, whether or not that survives to this temperature.", "The force constants were fitted to the forces in 142 randomly displaced supercells, with Born charges found by perturbation theory with r²SCAN.", "The strongest bonds set the cubic forces' share, which says little of a loosely held atom.", "The carriers' medians are weighted by the heat that each mode carries, and that of the free path needn't be the product of the other two. These medians follow whichever modes still carry the heat, so more scattering can raise them.", "Branches are counted from the lowest at each wavevector.", "The phonons' mesh has 810 wavevectors, and a listed mode's share of the heat is that of all its equivalent wavevectors together. The modes nearest Γ also stand for the longer waves that the mesh misses, so their shares, and those of the lowest frequencies, depend on the mesh. The four-phonon rates are sampled at random, so the lifetime and share of a mode that is scattered mostly that way can be far off.", "Tunnelling between branches is in the conductivity, and is left out of the shares of the heat and of the medians.", "An element's sites are numbered in the order in which the structure lists them.", "Wavevectors q are in the reciprocal axes of the conventional cell. After ≡ comes the shortest equivalent one.", "The vibrations are calculated without spin–orbit coupling, which can shift them with such heavy atoms.", "The remaining notes are on the crystal's structure and ground state.", "Without spin–orbit coupling, the gap in r²SCAN+rVV10 of a compound of Pb, Bi or Po can be far wider than the real one, as it is in PbTe and Bi₂Te₃.", "With spin–orbit coupling a gap in r²SCAN+rVV10 is usually too narrow, so it needn't be nearer the real one than the gap without."], "caution": "Some of these results are doubtful; see the notes after them.", "values": {"conductivity_W_per_m_K": 0.34, "conductivity_by_axis_W_per_m_K": {"a": 0.39, "b": 0.3, "c": 0.31}, "isotopically_pure_conductivity_W_per_m_K": 0.34, "conductivity_in_100_nm_grains_W_per_m_K": 0.3, "conductivity_by_axis_within_one_100_nm_grain_W_per_m_K": {"a": 0.35, "b": 0.26, "c": 0.28}, "frequency_below_which_heat_is_carried_in_100_nm_grains_cm-1": {"50%": 21, "90%": 59}, "percent_of_heat_by_the_lowest_three_branches_in_100_nm_grains": 72, "lattice_thermal_diffusivity_mm2_per_s": 0.37, "isochoric_heat_capacity_MJ_per_m3_K": 0.91, "heat_carriers": {"median_free_path_nm": 8.8, "median_speed_km_per_s": 1.3, "median_lifetime_ps": 5.2, "percent_of_heat_capacity_that_carries_half_the_heat": 0.8}, "frequency_below_which_heat_is_carried_cm-1": {"50%": 19, "90%": 54}, "percent_of_heat_by_frequency_cm-1": {"0 to 10": 18, "10 to 20": 35, "20 to 30": 19, "30 to 40": 10, "40 to 50": 6, "50 to 60": 3, "60 to 70": 2, "70 to 80": 2, "over 80": 4}, "percent_of_heat_by_branch": {"1": 29, "2": 23, "3": 24, "4": 3, "5": 3, "6": 4, "7 to 30": 14}, "modes_that_carry_the_most_heat": [{"branch": 3, "at": "q = (1/15, 0, 0)", "equivalent_wavevectors": 2, "frequency_cm-1": 12, "speed_km_per_s": 2.9, "lifetime_ps": 21, "percent_of_heat": 2.6}, {"branch": 3, "at": "q = (0, 1/3, 1/9)", "equivalent_wavevectors": 4, "frequency_cm-1": 17, "speed_km_per_s": 2.4, "lifetime_ps": 14, "percent_of_heat": 2.5}, {"branch": 1, "at": "q = (0, 0, 1/9)", "equivalent_wavevectors": 2, "frequency_cm-1": 6, "speed_km_per_s": 1.3, "lifetime_ps": 88, "percent_of_heat": 2.4}, {"branch": 3, "at": "q = (1/15, 0, 1/9)", "equivalent_wavevectors": 4, "frequency_cm-1": 17, "speed_km_per_s": 2.8, "lifetime_ps": 11, "percent_of_heat": 2.4}, {"branch": 1, "at": "q = (0, 1/3, 0)", "equivalent_wavevectors": 2, "frequency_cm-1": 8, "speed_km_per_s": 1.3, "lifetime_ps": 59, "percent_of_heat": 2.4}, {"branch": 2, "at": "q = (1/15, 1/3, 1/9)", "equivalent_wavevectors": 8, "frequency_cm-1": 12, "speed_km_per_s": 1.4, "lifetime_ps": 19, "percent_of_heat": 2.2}, {"branch": 1, "at": "q = (1/15, 0, 0)", "equivalent_wavevectors": 2, "frequency_cm-1": 7, "speed_km_per_s": 1.8, "lifetime_ps": 47, "percent_of_heat": 2.2}, {"branch": 3, "at": "q = (0, 1/3, 0)", "equivalent_wavevectors": 2, "frequency_cm-1": 14, "speed_km_per_s": 2.5, "lifetime_ps": 15, "percent_of_heat": 2.1}], "heat_capacity_weighted_anharmonic_linewidth_percent_of_frequency": 7.2, "cubic_forces_at_classical_thermal_displacements_percent_of_harmonic": 28, "four_phonon_percent_of_heat_carrying_phonons_scattering": 15, "tunnelling_percent_of_conductivity": 30}, "structure": {"cell": {"a": 5.279, "b": 19.91, "c": 8.606}, "sites": [["Ba", "4a", 0, 0.0363, 0], ["Ba", "4a", 0, 0.2001, 0.3322], ["Sr", "4a", 0, 0.4014, 0.1591], ["Bi", "4a", 0, 0.1819, 0.7616], ["Bi", "4a", 0, 0.4365, 0.7822]], "relaxed_in": "r²SCAN+rVV10", "starting_structure": "a calculated one from the Alexandria database"}, "ground_state": {"method": "r²SCAN+rVV10", "program": "dft", "energy_above_hull_meV_per_atom": 34, "magnetic_order": "none"}, "notes_on_the_results": {"notes": ["The conductivity would be 14% higher without four-phonon scattering, and 1% lower in the relaxation-time approximation.", "Our own correction for the longest sound waves, which phono3py's mesh samples poorly, gives 9% of the conductivity.", "The grains' walls are taken to scatter every phonon. The conductivity in grains includes 0.10 W/(m K) of tunnelling, which was calculated again with the walls' scattering added to the modes' widths. The values by axis within one grain include tunnelling.", "Tunnelling isn't calculated again for the mean values without four-phonon scattering and with one isotope of each element, but is held at 0.10 W/(m K).", "By the fitted force constants, the lowest optical mode at Γ is 35 cm⁻¹, moving the atoms mostly along b, with 65% of its kinetic energy on Bi (36% on Bi2 and 29% on Bi1), 25% on Ba (24% on Ba2) and 10% on Sr; and the lowest mode of the waves that double the cell, at q = (1, 0, 1/2) ≡ (0, 1, 1/2), is 11 cm⁻¹, with 49% of its kinetic energy on Bi (33% on Bi1 and 15% on Bi2) and 42% on Ba (31% on Ba2 and 11% on Ba1). Under 40 cm⁻¹ the fit can be off by tens of cm⁻¹, and can hide a weak instability. A mode can be low because its atoms are heavy, so these shares needn't show which atom is held most loosely.", "At 600 K its phonons are strongly damped. Heat then also shifts their frequencies, which is left out, and can change the value by a third or more.", "A separate calculation of its harmonic spectrum, by frozen waves, found no imaginary mode at its own wavevectors."]}, "run_times": {"this_property": ["Drawing of randomly displaced supercells: 1 s on 4 vCPUs (Intel Xeon).", "r²SCAN+rVV10 single point, 144 runs: from 8 s (50 atoms, 2 k-points) to 36 s (50 atoms, 8 k-points) on 16 vCPUs, summing to 42 min.", "r²SCAN+rVV10 single point, 2 runs (30 atoms, 4 k-points): 26 to 27 s each on 4 vCPUs (AMD EPYC).", "r²SCAN DFPT permittivity and Born charges with their ground state (10 atoms, 48 k-points, 162-point k-mesh for the density and further k-points of its own for the field's response): 2.2 min on 16 vCPUs (AMD EPYC).", "phono3py and FourPhonon, phonon Boltzmann transport with three-phonon scattering and randomly sampled four-phonon processes, after a fit of force constants to given forces (10 atoms, 810 three-phonon q-points): 3.3 min on 16 vCPUs (AMD EPYC).", "Together these used 13 vCPU-hours."]}}